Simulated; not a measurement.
{"formula": "RuGa2", "space_group": "Fddd", "property": "point defect", "of": {"defect": "Ga vacancy"}, "method": {"name": "DD-RSH-CAM supercell at one k-point, with the atoms held where r²SCAN left them after a search in PBEsol, and corrected for its size", "program": "VASP 6.6.1, with our DFT code for the band gap and the permittivities, and pydefect 0.10.1 for the correction", "known_error": "This sort of defect wasn't checked systematically, but donors' levels deeper than 0.1 eV were 0.4 eV from measured ones on average, and anion vacancies' 0.2 eV."}, "notes": ["Charges from +3 to −3 were calculated, in a supercell of 48 atoms whose images lie 9.5 Å apart. There, at one mean-value k-point, away from Γ, VASP relaxed ten defect structures with PBEsol, and then, with r²SCAN, the best at each charge that the defect held. A relaxation stops, often at its first step in the second functional, once it is predicted to gain under 4 meV more in the first or 8 meV in the second, and that gain is counted. One that runs out of steps may have up to 50 meV left. The size correction (after Kumagai and Oba) uses a static permittivity of 39 to 95 by axis.", "This method can miss carriers that trap themselves on low-spin Co in its oxides, so it may miss one on Ru here, and a shallow level may in truth be deep.", "A shallow level's depth isn't the hybrid's own, since the model takes its mass and permittivity from the study in r²SCAN.", "The remaining notes are on the crystal's structure and ground state.", "In an intermetallic compound, boride, carbide or silicide of a transition metal, the gap in r²SCAN can be too wide as well as too narrow."], "caution": "Some of these results are doubtful; see the notes after them.", "values": {"host_band_gap_eV": 0.32, "stable_charges": [0, -1, -2, -3], "transition_levels": [{"charges": "0/-1", "above_valence_band_eV": 0.0, "below_conduction_band_eV": 0.32, "kind": "shallow acceptor"}, {"charges": "-1/-2", "above_valence_band_eV": 0.0, "below_conduction_band_eV": 0.32, "kind": "shallow acceptor"}, {"charges": "-2/-3", "above_valence_band_eV": 0.0, "below_conduction_band_eV": 0.32, "kind": "shallow acceptor"}]}, "structure": {"origin_choice": 2, "cell": {"a": 4.726, "b": 8.186, "c": 8.682}, "sites": [["Ru", "8a", 0.125, 0.125, 0.125], ["Ga", "16f", 0.125, 0.4556, 0.125]], "relaxed_in": "r²SCAN", "starting_structure": "a calculated one from the Materials Project"}, "ground_state": {"method": "r²SCAN", "program": "our DFT code", "energy_above_hull_meV_per_atom": 0, "magnetic_order": "none"}, "notes_on_the_results": {"notes": ["VASP then ran DD-RSH-CAM on two of the defect's structures and on the perfect cell, with the atoms held. Those are the states that were stable in r²SCAN or might become so, and the hybrid hasn't tested any other charge. The valence-band top is the perfect cell's highest level, moved by r²SCAN's step from its k-point to the true top, and the gap of 0.3 eV is DD-RSH-CAM's by our DFT code. DD-RSH-CAM's share of exact exchange falls from 100% at short range to 4% at long range, which is the inverse of the crystal's electronic permittivity, and is half way between at 0.3 Å. Where a band edge is made of d levels whose shell isn't full, DD-RSH-CAM's gap can be far too wide: by 1 to 3 eV in the monoxides from MnO to NiO (Liu et al., 2020, J. Phys.: Condens. Matter 32, 015502). In our tests it is 0.7 eV too wide in TiO₂, whose shell is empty, and in LiCoO₂, whose cobalt has no moment, it is 6.5 eV where HSE06 gives 4.2.", "As the Fermi level rises through the gap, the defect's charge goes from 0 to −1, then −2, then −3. (0/−1) is shallow: no deeper state of its hole was found, and a hydrogen-like model with a calculated band mass of 0.21 free-electron masses binds it by under 0.01 eV. (−1/−2) is shallow: no deeper state of its hole was found, and a hydrogen-like model with a calculated band mass of 0.21 free-electron masses binds it by under 0.01 eV. (−2/−3) is shallow: no deeper state of its hole was found, and a hydrogen-like model with a calculated band mass of 0.21 free-electron masses binds it by under 0.01 eV. No positive state was found to be stable in the gap.", "Counting from the valence-band top, the study from r²SCAN's energies, in HSE06's gap of 0.6 eV, has (0/−1) shallow, under 0.01 eV from the valence-band top by a hydrogen-like model; (−1/−2) shallow, under 0.01 eV from the valence-band top by a hydrogen-like model; (−2/−3) shallow, under 0.01 eV from the valence-band top by a hydrogen-like model.", "At a charge of −3, its 5 nearest Ru (at first 2.56 to 2.74 Å away) move about 0.1 Å outwards, and its 5 nearest Ga (at first 2.58 to 2.77 Å away) move by 0.1 to 0.4 Å inwards.", "In DD-RSH-CAM some of the charge is in a band at a charge of −2, so that state is left out.", "These further numbers aren't settled. A state at a charge of −2 isn't counted, since some of the charge is in a band. If it is counted, then by DD-RSH-CAM's own states, at −2 and −3, (−2/−3) lies 0.32 eV inside the valence band. The energy of so spread a hole depends on the cell. At its one k-point, the perfect crystal's highest filled level lies 0.76 eV below the valence-band top, and the hole gains up to 0.09 eV by exchange with itself."]}, "run_times": {"this_property": ["Our DFT code, r²SCAN DFPT permittivity and Born charges with their ground state (6 atoms, 256 k-points, 11×11×11 k-mesh for the density and further k-points of its own for the field's response): 86 s on 16 vCPUs (AMD EPYC).", "Our DFT code, RPA@r²SCAN dielectric matrix at one q-point with its ground state (6 atoms, 9 k-points, 754 empty bands, 150 eV screening cutoff): 11 s on 4 vCPUs (AMD EPYC).", "Our DFT code, DD-RSH-CAM single point (6 atoms, 6×6×6 k-mesh): 29 s on 16 vCPUs (AMD EPYC).", "Our DFT code, DD-RSH-CAM's screened stand-in single point with band energies (6 atoms, 6×6×6 k-mesh, bands at 5 k-points): 62 s on 16 vCPUs (AMD EPYC).", "Our DFT code, r²SCAN single point (6 atoms, 5×5×5 k-mesh): 5 s on 4 vCPUs (AMD EPYC).", "Our DFT code, HSE06 single point with band energies (6 atoms, 6×6×6 k-mesh, bands at 5 k-points): 66 s on 16 vCPUs (AMD EPYC).", "Our DFT code, r²SCAN single point with band energies (6 atoms, 6×6×6 k-mesh, bands at 4 k-points): 6 s on 4 vCPUs (AMD EPYC).", "Our DFT code, r²SCAN DFPT Γ-point phonons, permittivity and Born charges with their ground state (6 atoms, 256 k-points, 11×11×11 k-mesh for the density and further k-points of its own for the field's response): 62 s on 16 vCPUs (AMD EPYC).", "pydefect, finite-size charge corrections, 13 runs: 2 to 4 s each on 4 vCPUs, summing to 34 s.", "Its runs, timed or not, include those on the perfect crystal, and the semilocal search for the defect's structures."]}}